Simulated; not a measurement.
{"formula": "Sc4In2O9", "space_group": "P-3c1", "property": "point defect", "of": {"defect": "Mg on In's site"}, "method": {"name": "DD-RSH-CAM supercell at one k-point, with the atoms held where r²SCAN left them after a search in PBEsol, and corrected for its size", "program": "VASP 6.6.1, with our DFT code for the band gap and the permittivities, and pydefect 0.10.1 for the correction", "known_error": "Four deep acceptors' levels were 0.4 to 1.2 eV deeper than measured."}, "notes": ["Charges from +1 to −1 were calculated, in a supercell of 120 atoms whose images lie 10.8 Å apart. There, at one mean-value k-point, away from Γ, VASP relaxed nine defect structures with PBEsol, and then, with r²SCAN, the best at each charge that the defect held. A relaxation stops, often at its first step in the second functional, once it is predicted to gain under 4 meV more in the first or 8 meV in the second, and that gain is counted. One that runs out of steps may have up to 50 meV left. The size correction (after Kumagai and Oba) uses a static permittivity of 15.8 to 17.3 by axis.", "This Mg has no valence electron left to give once the defect's charge is −1, so at +1 the further holes are on the host's atoms. Only the nearest neighbours are listed, so longer bonds may be left out.", "The remaining notes are on the crystal's structure and ground state.", "The gap in r²SCAN is typically 20 to 30% too narrow, by our tests."], "caution": "Some of these results are doubtful; see the notes after them.", "structure": {"cell": {"a": 5.382, "c": 14.412}, "sites": [["Sc", "4d", "1/3", "2/3", 0.022], ["Sc", "4d", "1/3", "2/3", 0.3116], ["In", "4c", 0, 0, 0.1426], ["O", "6f", 0.3069, 0, 0.25], ["O", "12g", 0.0339, 0.3764, 0.9177]], "relaxed_in": "r²SCAN", "starting_structure": "a calculated one from the Alexandria database"}, "values": {"host_band_gap_eV": 6.51, "stable_charges": [1, 0, -1], "further_charges_may_be_stable": true, "transition_levels": [{"charges": "+1/0", "above_valence_band_eV": 0.7, "below_conduction_band_eV": 5.81}, {"charges": "0/-1", "above_valence_band_eV": 1.7, "below_conduction_band_eV": 4.81}]}, "ground_state": {"method": "r²SCAN", "program": "our DFT code", "energy_above_hull_meV_per_atom": 45, "magnetic_order": "none"}, "notes_on_the_results": {"notes": ["VASP then ran DD-RSH-CAM on three of the defect's structures and on the perfect cell, with the atoms held. Those are the states that were stable in r²SCAN or might become so, and the hybrid hasn't tested any other charge. The valence-band top is the perfect cell's highest level, moved by r²SCAN's step from its k-point to the true top, and the gap of 6.5 eV is DD-RSH-CAM's by our DFT code. DD-RSH-CAM's share of exact exchange falls from 100% at short range to 23% at long range, which is the inverse of the crystal's electronic permittivity, and is half way between at 0.3 Å.", "As the Fermi level rises through the gap, the defect's charge goes from +1 to 0, then −1. (+1/0) lies 0.70 eV above the valence-band top and 5.81 eV below the conduction-band bottom. (0/−1) lies 1.70 eV above the valence-band top and 4.81 eV below the conduction-band bottom.", "Counting from the valence-band top, the study from r²SCAN's energies, in HSE06's gap of 5.4 eV, has (0/−1) at 0.96 eV. That puts (0/−1) 4.47 eV below HSE06's conduction-band bottom. That study's energy at a charge of 0 isn't plain r²SCAN's, whose self-interaction tends to spread a carrier. The trapped hole's energy is taken from its orbital, as calculated in the same structure without that carrier.", "At a charge of −1, it has 6 O at 2.08 to 2.24 Å, where In had 6 O at 2.13 to 2.26 Å. At a charge of 0, with one unpaired electron and 82% of the atoms' spin on one O, it has 6 O at 2.07 to 2.26 Å, where In had 6 O at 2.13 to 2.26 Å. At a charge of +1, it has 6 O at 1.95 to 2.42 Å, where In had 6 O at 2.13 to 2.26 Å, and lies 0.4 Å off the site, and 2 O atoms have moved 0.7 to 0.8 Å towards the defect's site, and two O have formed a bond of 1.54 Å.", "At a charge of +1, DD-RSH-CAM leaves a force of 1.0 eV/Å, net of any in the perfect cell, on an atom, so that state might gain up to some tenths of an eV by relaxing. With self-interaction taken out, the study in r²SCAN traps a hole 0.96 eV from the valence-band top, at a charge of 0. Methods can differ by half an eV or more on such a carrier, even on one structure.", "No starting structure put a second hole into the first one's distortion, so a state with two may lie lower than any here, which would deepen its level or add one.", "In the study in r²SCAN, the last hole at a charge of +1 is bound hardly more deeply, if at all, than one that traps itself in the perfect crystal, which gains 0.41 eV with its self-interaction avoided. So it may belong or pass to the host, and that charge may not be stable. In our tests on nine oxides of Zn, Cd or main-group metals, DD-RSH-CAM's gap was always wider than the measured one, by 0.7 eV on average. So this gap may be too wide, and levels may lie nearer one edge or both than is given."]}, "run_times": {"this_property": ["Our DFT code, r²SCAN DFPT permittivity and Born charges with their ground state (30 atoms, 36 k-points, further k-points of its own for the field's response): 4 s on one H100 GPU.", "Our DFT code, RPA@r²SCAN dielectric matrix at one q-point with its ground state (30 atoms, 4 k-points, 1,508 empty bands, 150 eV screening cutoff): 43 s on 16 vCPUs (AMD EPYC).", "Our DFT code, DD-RSH-CAM single point (30 atoms, 36 k-points): 98 s on 16 vCPUs (AMD EPYC).", "Our DFT code, r²SCAN single point (30 atoms, 36 k-points): 14 s on 4 vCPUs (Intel Xeon).", "Our DFT code, HSE06 single point (30 atoms, 36 k-points): 87 s on 16 vCPUs (AMD EPYC).", "Our DFT code, r²SCAN single point with band energies (30 atoms, 72 k-points, bands at 4 k-points): 19 s on 4 vCPUs (AMD EPYC).", "Our DFT code, r²SCAN DFPT Γ-point phonons, permittivity and Born charges with their ground state (30 atoms, 36 k-points, further k-points of its own for the field's response): 64 s on 16 vCPUs (AMD EPYC).", "pydefect, finite-size charge corrections, 17 runs: 2 to 4 s each on 4 vCPUs, summing to 46 s.", "Its runs, timed or not, include those on the perfect crystal, and the semilocal search for the defect's structures."]}}